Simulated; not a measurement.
{"material": "ZnO with Na on 4.17% of the cation sites and Sc on 4.17% of the cation sites, stress-free", "series": ["ZnO with 2 Na on cation sites and 2 X on cation sites, in a cell of 48 formula units, stress-free: the element X changes", "ZnO with n Na on cation sites and n Sc on cation sites, in a cell of 48 formula units, stress-free: the number n changes"], "method": "Plane-wave PAW DFT in our DFT code, with static nuclei, in a neutral periodic cell of 48 formula units, Zn44Na2Sc2O48. Structures were searched with the learned potential PET-MAD, which also proposed the steps, and relaxed on r²SCAN+rVV10's forces at the k-point (¼, ¼, ¼). Values in r²SCAN, PBEsol and LDA are each relaxed again in that functional, on its own lattice, and HSE06's are single points on the r²SCAN+rVV10 structures. Energies, gaps and charges are taken on four k-points that include Γ, after a search for lower electronic states, which also tries spin in the main method, and in the others if the gap is narrow. A gap is between the last filled and the first empty level there, a defect's included. The smooth cutoff is centred at 570 eV, or 510 eV in HSE06. The cell's size and c/a are free, and it keeps its hexagonal shape. The cations are in one fixed quasi-random arrangement. Coordinations are Hoppe's effective ones, with their weighted bond lengths. The dopants' and vacancies' sites aren't searched again in the reversed state, so it can differ in energy. Uniform reversal is a climbing elastic band on which the columns of atoms along c are held in step. The atoms are otherwise free. A barrier is its top over the starting state. That top wasn't tested for a second unstable direction, so a lower way may lie beside it. The polarisation is half the charge that a reversal moves along c, by Berry phases. Those phases, and the images' and the reversed state's energies, are at (¼, ¼, ¼). The steepest slope is the field along c at which the band's own path would run downhill throughout. Nothing is relaxed in a field, so it only estimates the intrinsic coercive field. Real films switch by nuclei and moving walls, at lower fields. The free path holds no atoms, and its barrier depends on the cell's size. It was searched with PET-MAD, on which its way between the saddles rests. The other methods have only the saddle that is highest in the main one.", "known_errors": ["The checks against measurements give mean differences, for r²SCAN+rVV10 unless another method is named. Our marks were set beforehand. A value's is in brackets, and changes between compositions or stresses have to be within 50% of their size, with 80% going the right way.", "The polarisation, against the remanent one of AlScN, AlBN, AlYN, AlGdN, GaScN and ZnMgO films: 7% off on 15 values (mark 10%); the changes are 37% off; 6 of 6 go the right way. This met our marks.", "The steepest slope of a uniform reversal's energy against its polarisation, in stress-free cells, against alloy films' coercive fields: 4.0 times as large on 9 values (mark 50%). This missed our marks. In clamped AlScN it's 6 times. Films switch by nuclei and moving walls.", "That slope's relative changes, against those of coercive fields: the changes are 39% off; 12 of 14 go the right way. This met our marks.", "Barriers have no measured values. Other dopants weren't checked, nor the effects of vacancies.", "VASP's r²SCAN+rVV10 differs by 1% on 6 barriers (of 228 meV per formula unit on average).", "In undoped crystals, on 24 barriers (of 409 meV per formula unit on average), the differences from the RPA are 3% for r²SCAN+rVV10, 4% for r²SCAN, 8% for PBEsol, 4% for LDA and 2% for HSE06.", "The free path is searched twice, the second time harder, and the lower sound one is kept. ", "Our DFT code warns that the Berry phases' mesh is coarse, but 2×2×4 k-points changed 7 polarisations by 0.2% at most.", "Another quasi-random arrangement of the dopants changed 12 uniform barriers by 4% on average, and 19 meV per formula unit at most."], "starting_state": {"r²SCAN+rVV10": {"a_A": 3.251, "c_A": 5.199, "c_over_a": 1.599, "mean_u": 0.3821, "least_and_most_buckling_of_a_column_A": [0.48, 0.65], "volume_per_cation_site_A3": 23.79, "by_element": {"Zn": {"coordination": 4.0, "bond_A": 1.967, "bader_charge_e": 1.29}, "Na": {"coordination": 4.0, "bond_A": 2.196, "bader_charge_e": 0.85}, "Sc": {"coordination": 4.0, "bond_A": 1.989, "bader_charge_e": 2.02}, "O": {"coordination": 3.9, "bond_A": 1.972, "bader_charge_e": -1.3}}}, "gap_eV": {"r²SCAN+rVV10": 1.35, "HSE06": 2.67}}, "uniform_reversal": {"by the layered hexagonal structure": {"motion": "Each buckled layer flattens, and buckles the other way.", "barrier_meV_per_formula_unit": {"r²SCAN+rVV10": 78.2, "r²SCAN": 89.9, "PBEsol": 94.0, "LDA": 92.7, "HSE06": 102.6}, "polarisation_uC_per_cm2": {"r²SCAN+rVV10": 82.8, "r²SCAN": 82.4, "PBEsol": 83.3, "LDA": 85.8}, "steepest_slope_as_a_field_there_and_back_MV_per_cm": {"r²SCAN+rVV10": [13.2, 12.5], "r²SCAN": [14.5, 13.8], "PBEsol": [15.0, 14.3], "LDA": [15.2, 14.3]}, "reversed_state's_energy_meV_per_formula_unit": {"r²SCAN+rVV10": 3.3, "r²SCAN": 3.2, "PBEsol": 3.1, "LDA": 3.2}, "r²SCAN+rVV10": {"anions'_mean_travel_against_the_cations_A": 1.228, "effective_charge_of_an_anion_over_that_travel_e": -2.0, "images": {"charge_switched_uC_per_cm2": [0.0, 6.1, 14.0, 24.1, 37.7, 56.0, 81.5, 108.4, 127.8, 141.4, 151.5, 159.5, 165.7], "energy_meV_per_formula_unit": [0.0, 5.2, 19.1, 38.7, 60.0, 75.0, 78.5, 75.5, 60.2, 39.4, 20.6, 7.9, 3.3], "largest_force_left_eV_per_A": 0.04}}, "top": {"r²SCAN+rVV10": {"a_A": 3.435, "c_A": 4.443, "c_over_a": 1.293, "mean_u": 0.4987, "least_and_most_buckling_of_a_column_A": [0.0, 0.01], "volume_per_cation_site_A3": 22.7, "by_element": {"Zn": {"coordination": 4.4, "bond_A": 2.025, "bader_charge_e": 1.31}, "Na": {"coordination": 4.8, "bond_A": 2.213, "bader_charge_e": 0.85}, "Sc": {"coordination": 4.8, "bond_A": 2.047, "bader_charge_e": 2.05}, "O": {"coordination": 4.4, "bond_A": 2.031, "bader_charge_e": -1.32}}}, "gap_eV": {"r²SCAN+rVV10": 1.46, "HSE06": 2.72}}}}, "lowest_free_path_found": {"search": "PET-MAD relaxed 10 paths, towards 1 reversed state. The one that was kept, by its r²SCAN+rVV10 top, began as the route by the layered hexagonal structure, taken by single columns. It has 14 high summits in PET-MAD, of which r²SCAN+rVV10 refined 1.", "barrier_meV_per_formula_unit": {"r²SCAN+rVV10": 61.1, "r²SCAN": 57.0, "PBEsol": 55.2, "LDA": 61.9, "HSE06": 52.5}, "r²SCAN+rVV10": {"barrier_eV_per_cell": 2.93, "barrier_over_the_lowest_uniform_one": 0.78, "columns_at_the_top": {"under a fifth of the way": 8, "on their way": 2, "over four fifths of the way": 14}}, "top": {"r²SCAN+rVV10": {"a_A": 3.286, "c_A": 5.169, "c_over_a": 1.573, "mean_u": 0.526, "least_and_most_buckling_of_a_column_A": [-0.63, 0.62], "volume_per_cation_site_A3": 24.18, "by_element": {"Zn": {"coordination": 3.9, "bond_A": 1.963, "bader_charge_e": 1.29}, "Na": {"coordination": 4.0, "bond_A": 2.189, "bader_charge_e": 0.86}, "Sc": {"coordination": 4.2, "bond_A": 2.013, "bader_charge_e": 2.04}, "O": {"coordination": 3.8, "bond_A": 1.969, "bader_charge_e": -1.3}}}, "gap_eV": {"r²SCAN+rVV10": 1.35, "HSE06": 2.68}}}, "changes": {"from": "ZnO, stress-free", "the barrier to uniform reversal by the layered hexagonal structure, in meV per formula unit": {"r²SCAN+rVV10": -29.4, "r²SCAN": -28.9, "PBEsol": -27.7, "LDA": -31.7, "HSE06": -28.6, "methods_agree_on_the_sign": "yes"}, "the barrier on the lowest free path found, in meV per formula unit": {"r²SCAN+rVV10": -5.8, "r²SCAN": -4.9, "PBEsol": -4.6, "LDA": -5.3, "HSE06": -3.2, "methods_agree_on_the_sign": "yes"}, "the polarisation that reverses by the layered hexagonal structure, in μC/cm²": {"r²SCAN+rVV10": -2.6, "r²SCAN": -2.5, "PBEsol": -2.3, "LDA": -2.5, "methods_agree_on_the_sign": "yes"}}, "r²SCAN+rVV10_structure_at_the_top_by_the_layered_hexagonal_structure": {"cell_A": [[10.306, 0.0, 0.0], [0.0, 11.9, 0.0], [0.0, 0.0, 8.886]], "fractional_positions": {"Zn": "0.0026 0.0004 0.9712; 0.1681 0.2480 0.9717; 0.0001 0.1669 0.2191; 0.1635 0.4156 0.2133; 0.9985 0.0014 0.4705; 0.1627 0.2506 0.4697; 0.0000 0.1669 0.7226; 0.1620 0.4144 0.7270; 0.9981 0.4997 0.9714; 0.1647 0.7526 0.9705; 0.0024 0.6660 0.2201; 0.1681 0.9185 0.2275; 0.9948 0.4988 0.4699; 0.1629 0.7497 0.4707; 0.0011 0.6648 0.7214; 0.1668 0.9180 0.7141; 0.3326 0.0010 0.9710; 0.4991 0.2478 0.9635; 0.3342 0.1673 0.2273; 0.5020 0.4123 0.2167; 0.5037 0.2501 0.4790; 0.3317 0.1636 0.7145; 0.3348 0.4986 0.9654; 0.4980 0.7535 0.9652; 0.3305 0.6683 0.2132; 0.4972 0.9201 0.2276; 0.5001 0.7507 0.4771; 0.3302 0.6705 0.7272; 0.4987 0.9203 0.7146; 0.6657 0.9987 0.9718; 0.8328 0.2478 0.9720; 0.6654 0.1652 0.2194; 0.8328 0.4131 0.2195; 0.6697 0.9998 0.4704; 0.8326 0.2477 0.4700; 0.6689 0.1623 0.7229; 0.8368 0.4136 0.7226; 0.6666 0.4974 0.9579; 0.8376 0.7530 0.9653; 0.8356 0.9200 0.2198; 0.6697 0.4978 0.4847; 0.8374 0.7529 0.4765; 0.6696 0.6713 0.7223; 0.8358 0.9195 0.7221", "Na": "0.3328 0.0026 0.4705; 0.5031 0.4141 0.7264", "Sc": "0.3318 0.4994 0.4734; 0.6676 0.6665 0.2199", "O": "0.0006 0.0018 0.2178; 0.1645 0.2511 0.2177; 0.9990 0.1668 0.4711; 0.1607 0.4178 0.4667; 0.0001 0.0014 0.7225; 0.1654 0.2507 0.7221; 0.9998 0.1674 0.9691; 0.1678 0.4184 0.9721; 0.9978 0.5003 0.2183; 0.1661 0.7494 0.2183; 0.9982 0.6637 0.4702; 0.1520 0.9097 0.4692; 0.9997 0.4994 0.7214; 0.1649 0.7502 0.7214; 0.9993 0.6660 0.9696; 0.1651 0.9155 0.9711; 0.3330 0.0007 0.2106; 0.5017 0.2486 0.2194; 0.3322 0.1852 0.4681; 0.5032 0.4195 0.4633; 0.3318 0.9981 0.7310; 0.5017 0.2341 0.7220; 0.3325 0.1685 0.9727; 0.4994 0.4183 0.9806; 0.3315 0.5008 0.2299; 0.4978 0.7495 0.2187; 0.3334 0.6692 0.4676; 0.5142 0.9099 0.4708; 0.3192 0.5066 0.7085; 0.5008 0.7480 0.7217; 0.3334 0.6652 0.9711; 0.5011 0.9156 0.9700; 0.6671 0.9982 0.2179; 0.8334 0.2484 0.2205; 0.6683 0.1651 0.4680; 0.8325 0.4141 0.4676; 0.6692 0.9969 0.7229; 0.8331 0.2493 0.7200; 0.6679 0.1655 0.9728; 0.8329 0.4151 0.9729; 0.6684 0.4995 0.2199; 0.8366 0.7511 0.2204; 0.6688 0.6662 0.4605; 0.8345 0.9164 0.4684; 0.6835 0.5101 0.7217; 0.8353 0.7519 0.7197; 0.6680 0.6681 0.9797; 0.8346 0.9166 0.9719"}}, "run_times": ["one route's r²SCAN+rVV10 relaxations and elastic bands in our DFT code, with starts and steps from PET-MAD (96 atoms): 2,253 s on 8 vCPUs (Intel Xeon).", "a search for paths with PET-MAD, and its r²SCAN+rVV10 saddles in our DFT code, 2 runs (96 atoms): 2,423 to 4,527 s each on 16 vCPUs (Intel Xeon).", "r²SCAN+rVV10 single points in our DFT code, with a search for lower electronic states and Bader charges (96 atoms): 995 s on 8 vCPUs (AMD EPYC).", "the phases, bands and saddle relaxed again in r²SCAN, in our DFT code, with steps from PET-MAD (96 atoms): 984 s on 8 vCPUs (Intel Xeon).", "r²SCAN single points in our DFT code, with a search for lower electronic states (96 atoms): 645 s on 8 vCPUs (Intel Xeon).", "the phases, bands and saddle relaxed again in PBEsol, in our DFT code, with steps from PET-MAD (96 atoms): 1,100 s on 8 vCPUs (Intel Xeon).", "PBEsol single points in our DFT code, with a search for lower electronic states (96 atoms): 244 s on 8 vCPUs (Intel Xeon).", "the phases, bands and saddle relaxed again in LDA, in our DFT code, with steps from PET-MAD (96 atoms): 481 s on 8 vCPUs (Intel Xeon).", "LDA single points in our DFT code, with a search for lower electronic states (96 atoms): 290 s on 8 vCPUs (Intel Xeon).", "HSE06 single points in our DFT code, with a search for lower electronic states (96 atoms): 60 s on one H100.", "r²SCAN+rVV10 single points in our DFT code, with a search for lower electronic states and Berry phases (96 atoms): 527 s on 8 vCPUs (AMD EPYC).", "r²SCAN single points in our DFT code, with a search for lower electronic states and Berry phases (96 atoms): 762 s on 8 vCPUs (Intel Xeon).", "PBEsol single points in our DFT code, with a search for lower electronic states and Berry phases (96 atoms): 269 s on 8 vCPUs (Intel Xeon).", "LDA single points in our DFT code, with a search for lower electronic states and Berry phases (96 atoms): 148 s on 8 vCPUs (Intel Xeon)."]}